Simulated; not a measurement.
{"material": "amorphous Sn₅₃Zn₄₇ oxide", "nominal_atomic_percent": {"O": 60.47, "Sn": 20.95, "Zn": 18.58}, "how_its_cells_were_made": "The learned potential PET-MAD-S 1.6 cooled 6 melts of about 100 atoms (starting temperature 3100 to 3800 K) at 68 to 230 K/ps, with its pressure corrected to DFT's, to 45% of their starting temperature, and then to 300 K in a few ps. VASP, in r²SCAN+rVV10 without spin, then relaxed each glass's atoms and volume at 0 K. Springs kept the hot anions from pairing. So fast a quench leaves more disorder than a real glass has, and the composition may really crystallise or unmix.", "cell": "Number 6 of 6. One cell's values scatter about the glass's.", "atoms_in_the_cell": {"O": 61, "Sn": 21, "Zn": 19}, "structure": {"method": "A learned potential's quench, last relaxed in r²SCAN+rVV10 by our DFT code.", "cubic_cell_side_angstrom": 10.872, "positions_angstrom": {"O": [[7.23, 5.42, 9.48], [2.02, 10.4, 9.96], [4.23, 3.15, 5.86], [7.4, 2.66, 3.21], [0.36, 1.74, 10.23], [9.48, 2.31, 5.23], [4.16, 9.6, 0.62], [10.42, 10.32, 4.32], [5.38, 6.88, 3.44], [1.8, 8.28, 4.16], [3.59, 6.71, 10.41], [5.64, 1.6, 1.5], [9.01, 0.74, 10.64], [8.48, 2.24, 8.35], [1.52, 6.82, 7.49], [3.12, 1.54, 8.45], [8.0, 5.82, 4.6], [5.69, 8.85, 6.03], [9.58, 7.42, 7.9], [0.37, 1.64, 7.58], [1.77, 3.96, 7.26], [2.35, 5.39, 4.77], [9.27, 7.13, 10.46], [9.82, 4.33, 10.62], [0.13, 9.41, 1.31], [2.44, 0.23, 5.79], [7.74, 5.25, 1.89], [4.59, 6.42, 6.11], [0.71, 9.58, 7.32], [8.88, 10.83, 7.12], [7.19, 3.44, 5.77], [1.11, 2.71, 4.57], [3.02, 1.5, 0.69], [10.28, 9.69, 9.58], [2.95, 7.1, 2.11], [9.65, 4.56, 7.34], [2.54, 4.31, 2.23], [6.02, 7.47, 0.8], [7.76, 10.1, 1.5], [7.47, 8.48, 4.11], [3.41, 9.21, 8.27], [1.24, 7.37, 10.24], [7.45, 6.71, 6.92], [9.09, 7.68, 2.06], [6.5, 0.89, 5.37], [7.72, 9.09, 9.79], [4.99, 9.81, 3.12], [5.72, 7.58, 8.9], [7.75, 2.72, 0.48], [4.07, 4.95, 8.42], [10.44, 4.85, 4.94], [5.29, 4.18, 3.27], [0.45, 6.08, 2.06], [10.83, 1.41, 1.95], [5.05, 4.25, 0.31], [4.17, 1.58, 3.78], [9.98, 3.84, 2.54], [5.81, 0.22, 9.85], [1.95, 4.3, 10.29], [10.21, 7.76, 5.33], [2.2, 10.66, 2.51]], "Sn": [[5.7, 2.64, 4.55], [7.95, 1.65, 6.5], [9.17, 9.09, 0.42], [9.81, 2.55, 0.68], [0.97, 4.51, 3.42], [9.88, 0.68, 8.8], [4.59, 8.17, 2.03], [3.47, 4.84, 6.52], [7.08, 0.74, 0.39], [4.08, 0.45, 2.16], [9.3, 6.24, 6.22], [8.58, 3.97, 4.13], [0.11, 3.3, 6.38], [1.19, 0.24, 0.77], [6.41, 3.68, 1.66], [5.24, 5.79, 9.85], [0.38, 8.12, 8.67], [7.79, 7.32, 8.88], [2.27, 10.77, 7.73], [6.34, 7.14, 5.25], [9.53, 5.84, 1.1]], "Zn": [[6.24, 10.0, 4.61], [3.97, 0.7, 9.96], [9.38, 8.71, 3.71], [2.11, 5.91, 0.73], [3.24, 3.43, 0.62], [4.54, 8.09, 7.31], [8.58, 4.1, 8.99], [2.26, 5.77, 9.01], [10.05, 9.64, 6.11], [7.2, 7.16, 2.41], [2.85, 1.95, 5.14], [3.82, 5.55, 3.33], [1.73, 2.8, 9.04], [10.61, 1.27, 3.86], [5.79, 9.09, 10.25], [1.15, 8.05, 2.38], [1.64, 10.12, 4.37], [1.45, 7.23, 5.62], [2.93, 8.58, 10.14]]}}, "density": {"method": "The volume that VASP's r²SCAN+rVV10 gave after the learned potential's quench.", "known_error": "It was 4% from the measured density (root mean square) in 45 oxide glasses and dense films.", "g_per_cm3": 6.09}, "thermal_conductivity": {"method": "Calculated by the harmonic theory of Allen and Feldman, in r²SCAN+rVV10 without spin, by our plane-wave PAW DFT code. That relaxed the cell's atoms again at its volume, to 0.003 eV/Å, and found its force constants by perturbation theory, at 500 eV and Γ. They were interpolated to 4×4×4 wavevectors, with the long-ranged forces of the Born charges. A mode's diffusivity sums its couplings to the others by the heat flux, and we gave that sum's delta function a Gaussian's standard deviation of 0.99 meV, which is four spacings of the lower half of the modes. The modes have Bose–Einstein statistics, and the structure is frozen at every temperature. Anharmonicity, the long free paths of sound waves, any electrons' heat and a film's interfaces are left out.", "known_error": "It usually reads low, and it failed its check on films. For about 55 bulk oxide glasses at room temperature, it gave a median 0.8 of the measured value, and 0.65 to 1.1 for eight in ten. About a quarter of those were measured as diffusivities, which we multiplied by our own heat capacities. For 19 oxide and nitride films the median was 0.8 too, but that range was 0.5 to 1.6, and it predicted the changes between one laboratory's films no better than assuming none. In–Zn and In–Ga–Zn oxides read 0.45 to 0.75, and no oxide of Hf or Zr could be checked. Other temperatures are nearly unchecked, and the cold values can be much lower still, as Si₃N₄'s was at 100 K.", "at_300_k_w_per_m_k": 0.797, "along_x_y_and_z_at_300_k_w_per_m_k": [0.808, 0.78, 0.801], "by_temperature_w_per_m_k": {"100 K": 0.453, "150 K": 0.593, "200 K": 0.688, "250 K": 0.752, "300 K": 0.797, "400 K": 0.851, "500 K": 0.88, "600 K": 0.897}}, "dielectric_response": {"method": "Perturbation theory in r²SCAN+rVV10 by our DFT code, on a shifted 2×2×2 mesh, with the ions' part from the harmonic modes at Γ. One soft mode can dominate that part in a cell.", "known_error": "These weren't themselves checked against measurements. In 356 oxide cells both constants were a median 2% above those of a method in VASP, whose static constant erred by about 25% against measured oxides. That one was 1.6 to 1.8 times too high for five of nine films with much La or Zr, and only 0.4 to 0.6 of the four highest measured constants, those of Nb₂O₅, SrTa₂O₆, LaLuO₃ and a bismuth borate.", "electronic_dielectric_constant": 4.22, "static_dielectric_constant": 13.8, "mean_born_charges_e": {"O": -2.05, "Sn": 3.98, "Zn": 2.18}}, "notes_on_the_results": {"remarks": ["1 of the 6 melts showed Bragg peaks at first, and ended amorphous only when cooled again, faster."]}, "run_times": ["r²SCAN+rVV10 relaxation, perturbation theory with a field and Allen–Feldman sums in our DFT code (101 atoms): 593 s on 16 vCPUs (AMD EPYC)."]}